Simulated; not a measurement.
{"formula": "BaMgSn", "space_group": "P6_3/mmc", "property": "band gap", "method": {"name": "HSE06, without phonons or spin–orbit coupling, but for the values that name the coupling", "program": "dft", "known_error": "In our tests on 27 semiconductors to which it gave under 1 eV, HSE06 missed the measured gap by 0.2 eV on average."}, "notes": ["The change that spin–orbit coupling makes to the gap is from HSE06 made self-consistent with it.", "In our tests on 16 gaps under 4 eV, HSE06 with the coupling was 0.2 eV narrower than measured on average, and it can be 1 eV narrower in an ionic crystal."], "caution": "Some of these results are doubtful; see the notes after them.", "values": {"band_gap_eV": 0.13, "gap_type": "indirect", "valence_top_at": "Γ", "conduction_bottom_at": "M", "least_direct_gap_eV": 0.52, "least_direct_gap_at": "Γ", "band_gap_with_spin_orbit_eV": 0.0}, "structure": {"cell": {"a": 4.999, "c": 9.709}, "sites": [["Ba", "2a", 0, 0, 0], ["Mg", "2c", "1/3", "2/3", 0.25], ["Sn", "2d", "1/3", "2/3", 0.75]], "relaxed_in": "r²SCAN", "starting_structure": "a calculated one from the Alexandria database"}, "ground_state": {"method": "r²SCAN", "program": "dft", "energy_above_hull_meV_per_atom": 66, "band_gap_eV": 0.06, "band_gap_with_spin_orbit_eV": 0.0, "magnetic_order": "none"}, "notes_on_the_results": {"notes": ["With the coupling, any gap is under 0.05 eV.", "The remaining notes are on the crystal's structure and ground state.", "The crystal lies 66 meV per atom above another structure of this formula, in space group P4/nmm."]}, "run_times": {"this_property": ["HSE06 single point with band energies, 2 runs (6 atoms, 108 k-points): 19 s (bands at 3 k-points) and 20 s (bands at 2 k-points) on 16 vCPUs (Intel Xeon).", "HSE06 single point (6 atoms, 32 k-points): 5 s on 16 vCPUs (AMD EPYC).", "HSE06+SOC single point, 2 runs (6 atoms): 28 s (32 k-points) and 65 s (108 k-points) on 16 vCPUs (AMD EPYC).", "Together these used 37 vCPU-minutes."]}}